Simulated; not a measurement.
{"material": "amorphous Sn₀.₆Nb₀.₄O₁.₃₄N₀.₅₇ on Si", "family": "amorphous insulators on silicon, germanium and other cubic channels", "design": {"channel": "Si", "host": "Sn", "guest": "Nb", "share": 0.4, "nitrogen": 0.3}, "what": "one periodic stack of amorphous Sn₀.₆Nb₀.₄O₁.₃₄N₀.₅₇ and Si(001), with two interfaces", "formula": "Nb17Sn25N29O65Si88", "method": "A stack is periodic, with two abrupt interfaces on Si(001), and has no native oxide, interlayer, hydrogen or fixed charge. The insulator has just enough extra anions to take the electrons of the faces' cut bonds. The insulator was melted and quenched between the faces by the learned potential PET-MAD, with every mass set to 25 u, under restraints that keep the channel whole, its back bonds free of anions, the anions apart and the film unpolarised. Then r²SCAN relaxed it for up to about eight steps at one k-point, with the channel's inner planes held, and lined up the two sides by the potentials at their atoms. The insulator's edges are medians over 5 cells of the glass alone, which PET-MAD quenched and r²SCAN relaxed. They are from PBE0 with 1/ε∞ of exact exchange, in one snapshot of PET-MAD's zero-point and 300 K vibrations. The channel's edges are HSE06's at r²SCAN's lattice, with the valence edge raised as spin–orbit coupling raises r²SCAN's. The code is our DFT code, but for the channel's lattice and spin–orbit shift and the glass's ε∞, which are VASP's.", "check_against_measurements": {"summary": "This method failed its check, against internal photoemission from one group on 12 channels and photoemission from seven groups on silicon. Between channels, a change in the insulator's conduction edge over the channel's valence edge was 0.68 eV off (root mean square), where 0.5 was allowed and predicting no change gives 0.70. A change of insulator was 0.69 eV off for electrons, against 0.64, and 0.87 for holes, against 0.92. Without silica, both were about twice as far off as predicting no change. Against internal photoemission, the conduction edges of insulators other than silica lay 0.5 eV too low on silicon, on average, and 0.5 eV too high on germanium. Barriers for holes were 0.7 eV too high on average, and Al₂O₃'s and HfO₂'s on silicon 0.9 to 2.3 eV too high. Nine of the alloy channels weren't compared, SiGe among them. The channel's gap, which the barrier for electrons subtracts, is unchecked, as are the density, the permittivity and the bonds.", "properties": {}}, "caveats": ["The potential feels no long-range field, and it sets where the ions near the interface end up, and so the interface's dipole. Melting eight pairs again in r²SCAN moved their mean barriers by up to 0.7 eV, and the standard errors leave that out.", "A stack has a gap if r²SCAN gives it over 0.3 eV at its one k-point. The others are averaged in, and the mean is unsound if they are the majority.", "By our own rule, a cell is partly crystallised if its cations' strongest Bragg peak is over half a perfect crystal's. Glassy ones have 0.15 to 0.4 of it, and some lie between.", "The hybrid's gaps of these glasses can miss those of real films by about 2 eV either way. Silica's is 9.9 eV against a measured 8.9 (Afanas'ev and Stesmans, 2000)."], "this_stack": {"electron_barrier_ev": null, "hole_barrier_ev": null, "r2scan_gap_at_one_k_point_ev": 0.124}, "mean_of_all_stacks": {"electron_barrier_ev": null, "hole_barrier_ev": null, "percent_with_a_gap": 30.0}, "partly_crystallised": false, "strongest_bragg_peak_of_the_cations": 0.389, "mean_atom_of_the_channel_faces": {"bonds_to_insulator_anions": 2.125, "bonds_to_insulator_cations": 0.0, "bonds_along_the_face": 0.0, "share_with_under_four_bonds": 0.0}, "largest_force_left_ev_angstrom": 0.131, "quench_ps": 14.1, "structure_from_learned_potential": {"lattice_angstrom": [[10.88, 0.0, 0.0], [0.0, 10.88, 0.0], [0.0, 0.0, 31.384]], "sites_fractional": [["Si", 0.9962, 0.9761, 0.4267], ["Si", 0.2649, 0.2846, 0.4333], ["Si", 0.0162, 0.5102, 0.4265], ["Si", 0.2198, 0.7201, 0.4306], ["Si", 0.4818, 0.0264, 0.4394], ["Si", 0.7263, 0.1986, 0.4556], ["Si", 0.4912, 0.4763, 0.4348], ["Si", 0.7687, 0.7794, 0.432], ["Si", 0.1306, 0.3789, 0.3843], ["Si", 0.3616, 0.1313, 0.3905], ["Si", 0.1269, 0.8634, 0.3842], ["Si", 0.3786, 0.6191, 0.3919], ["Si", 0.6355, 0.3589, 0.3954], ["Si", 0.8731, 0.1316, 0.3928], ["Si", 0.6115, 0.8839, 0.3935], ["Si", 0.8627, 0.6207, 0.3907], ["Si", 0.9986, 0.2483, 0.3466], ["Si", 0.2491, 0.9998, 0.346], ["Si", 0.9922, 0.7416, 0.3453], ["Si", 0.2558, 0.505, 0.3445], ["Si", 0.5009, 0.2501, 0.3488], ["Si", 0.7477, 0.0031, 0.3488], ["Si", 0.4996, 0.7503, 0.3486], ["Si", 0.7422, 0.4921, 0.3482], ["Si", 0.125, 0.125, 0.3033], ["Si", 0.375, 0.375, 0.3033], ["Si", 0.125, 0.625, 0.3033], ["Si", 0.375, 0.875, 0.3033], ["Si", 0.625, 0.125, 0.3033], ["Si", 0.875, 0.375, 0.3033], ["Si", 0.625, 0.625, 0.3033], ["Si", 0.875, 0.875, 0.3033], ["Si", 0.0, 0.0, 0.26], ["Si", 0.25, 0.25, 0.26], ["Si", 0.0, 0.5, 0.26], ["Si", 0.25, 0.75, 0.26], ["Si", 0.5, 0.0, 0.26], ["Si", 0.75, 0.25, 0.26], ["Si", 0.5, 0.5, 0.26], ["Si", 0.75, 0.75, 0.26], ["Si", 0.125, 0.375, 0.2167], ["Si", 0.375, 0.125, 0.2167], ["Si", 0.125, 0.875, 0.2167], ["Si", 0.375, 0.625, 0.2167], ["Si", 0.625, 0.375, 0.2167], ["Si", 0.875, 0.125, 0.2167], ["Si", 0.625, 0.875, 0.2167], ["Si", 0.875, 0.625, 0.2167], ["Si", 0.0, 0.25, 0.1733], ["Si", 0.25, 0.0, 0.1733], ["Si", 0.0, 0.75, 0.1733], ["Si", 0.25, 0.5, 0.1733], ["Si", 0.5, 0.25, 0.1733], ["Si", 0.75, 0.0, 0.1733], ["Si", 0.5, 0.75, 0.1733], ["Si", 0.75, 0.5, 0.1733], ["Si", 0.125, 0.125, 0.13], ["Si", 0.375, 0.375, 0.13], ["Si", 0.125, 0.625, 0.13], ["Si", 0.375, 0.875, 0.13], ["Si", 0.625, 0.125, 0.13], ["Si", 0.875, 0.375, 0.13], ["Si", 0.625, 0.625, 0.13], ["Si", 0.875, 0.875, 0.13], ["Si", 0.997, 0.9986, 0.0852], ["Si", 0.2594, 0.2444, 0.0852], ["Si", 0.0022, 0.496, 0.0865], ["Si", 0.2491, 0.7537, 0.0857], ["Si", 0.5045, 0.9998, 0.0879], ["Si", 0.7534, 0.2483, 0.0838], ["Si", 0.4985, 0.4979, 0.0856], ["Si", 0.75, 0.7552, 0.0873], ["Si", 0.1356, 0.3723, 0.044], ["Si", 0.4007, 0.127, 0.04], ["Si", 0.1189, 0.8726, 0.0409], ["Si", 0.3753, 0.6289, 0.0432], ["Si", 0.6246, 0.3746, 0.0408], ["Si", 0.8783, 0.1199, 0.0383], ["Si", 0.629, 0.8825, 0.0434], ["Si", 0.8745, 0.6276, 0.0464], ["Si", 0.0425, 0.2209, 0.0014], ["Si", 0.218, 0.9877, 0.9876], ["Si", 0.0129, 0.7243, 1.0], ["Si", 0.2348, 0.52, 0.9998], ["Si", 0.5307, 0.2351, 0.9917], ["Si", 0.7285, 0.0153, 0.9931], ["Si", 0.5248, 0.7353, 0.0029], ["Si", 0.7309, 0.5282, 0.0048], ["Sn", 0.707, 0.8207, 0.6858], ["Sn", 0.8637, 0.1351, 0.8361], ["Nb", 0.0786, 0.3781, 0.8392], ["O", 0.2961, 0.1125, 0.6665], ["Sn", 0.5964, 0.679, 0.5168], ["N", 0.5722, 0.1264, 0.6627], ["O", 0.6316, 0.6375, 0.5766], ["O", 0.0292, 0.5405, 0.8102], ["O", 0.6877, 0.1829, 0.8572], ["O", 0.7455, 0.542, 0.8271], ["N", 0.6365, 0.1277, 0.9709], ["O", 0.4919, 0.2944, 0.5494], ["O", 0.5829, 0.8603, 0.6411], ["Nb", 0.907, 0.5722, 0.7077], ["Nb", 0.3945, 0.6599, 0.8295], ["Nb", 0.2205, 0.0583, 0.7219], ["Sn", 0.184, 0.8142, 0.6294], ["O", 0.8218, 0.0842, 0.4742], ["O", 0.9673, 0.2766, 0.542], ["O", 0.003, 0.4125, 0.7264], ["Sn", 0.1114, 0.1567, 0.9113], ["N", 0.216, 0.3843, 0.7991], ["Sn", 0.2875, 0.8, 0.7389], ["N", 0.017, 0.9006, 0.6254], ["Sn", 0.1549, 0.519, 0.7594], ["O", 0.3232, 0.5411, 0.8616], ["O", 0.6103, 0.7367, 0.7287], ["N", 0.3939, 0.003, 0.4862], ["Sn", 0.4097, 0.436, 0.5259], ["N", 0.1678, 0.8678, 0.6943], ["O", 0.4887, 0.7348, 0.8811], ["O", 0.3621, 0.86, 0.6231], ["N", 0.6302, 0.6307, 0.9827], ["O", 0.1425, 0.39, 0.6391], ["Nb", 0.3809, 0.4059, 0.9078], ["Sn", 0.944, 0.2363, 0.7426], ["Sn", 0.9779, 0.9154, 0.6916], ["N", 0.7212, 0.7783, 0.485], ["O", 0.5972, 0.1165, 0.4508], ["O", 0.6944, 0.2916, 0.606], ["N", 0.9747, 0.2747, 0.8054], ["O", 0.0881, 0.0024, 0.4663], ["Sn", 0.3775, 0.2924, 0.792], ["O", 0.9682, 0.255, 0.8815], ["O", 0.2021, 0.9235, 0.778], ["N", 0.1868, 0.6281, 0.6281], ["O", 0.7969, 0.9867, 0.6848], ["O", 0.2024, 0.0372, 0.8701], ["Sn", 0.5742, 0.1519, 0.9074], ["N", 0.0098, 0.7894, 0.8634], ["N", 0.3755, 0.3501, 0.6344], ["O", 0.2474, 0.4913, 0.5013], ["O", 0.7604, 0.7008, 0.8944], ["Nb", 0.6322, 0.3952, 0.8428], ["Sn", 0.2158, 0.9423, 0.5066], ["O", 0.1079, 0.6236, 0.4387], ["N", 0.5189, 0.5389, 0.4846], ["O", 0.4818, 0.7847, 0.9552], ["O", 0.222, 0.3106, 0.5604], ["O", 0.4875, 0.8164, 0.5461], ["O", 0.2733, 0.1585, 0.7637], ["N", 0.1463, 0.1238, 0.9754], ["N", 0.4013, 0.9349, 0.7139], ["N", 0.9884, 0.5129, 0.8897], ["Sn", 0.0371, 0.5251, 0.6125], ["O", 0.529, 0.5499, 0.8071], ["N", 0.0564, 0.5297, 0.5494], ["O", 0.2442, 0.7651, 0.4807], ["O", 0.1828, 0.2616, 0.4757], ["O", 0.1948, 0.8138, 0.5583], ["Sn", 0.5162, 0.2518, 0.6123], ["Sn", 0.4945, 0.0054, 0.5414], ["O", 0.764, 0.5534, 0.739], ["O", 0.991, 0.4301, 0.4691], ["O", 0.4859, 0.2824, 0.7415], ["Sn", 0.4903, 0.7246, 0.605], ["O", 0.9758, 0.7671, 0.9515], ["O", 0.7784, 0.9584, 0.8556], ["N", 0.5479, 0.5011, 0.9002], ["O", 0.5639, 0.0523, 0.7805], ["N", 0.726, 0.3037, 0.4945], ["N", 0.3013, 0.4761, 0.9532], ["Nb", 0.6052, 0.6511, 0.9183], ["O", 0.4243, 0.0885, 0.5931], ["O", 0.0585, 0.6416, 0.7261], ["N", 0.9737, 0.021, 0.9085], ["N", 0.877, 0.752, 0.6927], ["O", 0.9339, 0.9265, 0.5389], ["N", 0.8554, 0.1148, 0.5973], ["O", 0.4428, 0.6182, 0.6544], ["Nb", 0.2228, 0.2519, 0.6154], ["O", 0.3783, 0.591, 0.5649], ["O", 0.0905, 0.1509, 0.6249], ["Nb", 0.1258, 0.9207, 0.8352], ["Sn", 0.6448, 0.1954, 0.7518], ["O", 0.3898, 0.3648, 0.449], ["Nb", 0.666, 0.6577, 0.7809], ["O", 0.8875, 0.8741, 0.4424], ["Nb", 0.0859, 0.3658, 0.516], ["O", 0.203, 0.3077, 0.885], ["Sn", 0.7749, 0.2259, 0.5496], ["N", 0.4657, 0.2727, 0.942], ["Nb", 0.8836, 0.8874, 0.9067], ["Sn", 0.7571, 0.1468, 0.6515], ["O", 0.2777, 0.4833, 0.7112], ["Sn", 0.3836, 0.876, 0.9061], ["O", 0.7699, 0.9253, 0.9541], ["Nb", 0.4418, 0.9973, 0.6605], ["O", 0.8085, 0.121, 0.7724], ["O", 0.8142, 0.4724, 0.9661], ["N", 0.0456, 0.0904, 0.7153], ["N", 0.2905, 0.6579, 0.7783], ["O", 0.0016, 0.0174, 0.8165], ["Sn", 0.1249, 0.671, 0.9093], ["O", 0.9955, 0.2946, 0.9588], ["O", 0.2408, 0.9059, 0.9447], ["O", 0.8006, 0.7469, 0.798], ["N", 0.4693, 0.3152, 0.848], ["O", 0.1582, 0.0549, 0.5516], ["O", 0.3541, 0.0191, 0.0061], ["Sn", 0.6059, 0.9503, 0.8298], ["Nb", 0.8958, 0.3957, 0.9201], ["Sn", 0.21, 0.6409, 0.5384], ["N", 0.6762, 0.0245, 0.5411], ["O", 0.6859, 0.3367, 0.7912], ["O", 0.7533, 0.3767, 0.8893], ["Nb", 0.3121, 0.5068, 0.6555], ["O", 0.8944, 0.5174, 0.6496], ["N", 0.499, 0.0019, 0.8806], ["O", 0.2857, 0.8066, 0.8546], ["O", 0.5474, 0.7865, 0.8068], ["Sn", 0.8943, 0.6408, 0.845], ["Nb", 0.7933, 0.9421, 0.5075], ["O", 0.1166, 0.6147, 0.9892], ["O", 0.7833, 0.2505, 0.7043], ["Nb", 0.009, 0.0315, 0.5863]]}, "structure_after_r2scan": {"lattice_angstrom": [[10.88, 0.0, 0.0], [0.0, 10.88, 0.0], [0.0, 0.0, 31.384]], "sites_fractional": [["Si", 0.995, 0.9748, 0.4292], ["Si", 0.2598, 0.2835, 0.4311], ["Si", 0.0127, 0.5154, 0.4249], ["Si", 0.2149, 0.721, 0.4299], ["Si", 0.4853, 0.0265, 0.4391], ["Si", 0.7319, 0.1968, 0.4548], ["Si", 0.483, 0.4738, 0.4346], ["Si", 0.7672, 0.7788, 0.433], ["Si", 0.128, 0.3828, 0.3837], ["Si", 0.3615, 0.1303, 0.3908], ["Si", 0.1243, 0.8669, 0.3849], ["Si", 0.3741, 0.6197, 0.3925], ["Si", 0.6328, 0.361, 0.3974], ["Si", 0.8727, 0.1297, 0.3959], ["Si", 0.6124, 0.8839, 0.3943], ["Si", 0.8589, 0.6227, 0.3902], ["Si", 0.9962, 0.2469, 0.3474], ["Si", 0.2492, 0.9995, 0.3459], ["Si", 0.9921, 0.7423, 0.3454], ["Si", 0.2552, 0.5055, 0.3439], ["Si", 0.5011, 0.2515, 0.3489], ["Si", 0.7491, 0.0035, 0.3493], ["Si", 0.4993, 0.7501, 0.3489], ["Si", 0.7399, 0.491, 0.3481], ["Si", 0.125, 0.125, 0.3033], ["Si", 0.375, 0.375, 0.3033], ["Si", 0.125, 0.625, 0.3033], ["Si", 0.375, 0.875, 0.3033], ["Si", 0.625, 0.125, 0.3033], ["Si", 0.875, 0.375, 0.3033], ["Si", 0.625, 0.625, 0.3033], ["Si", 0.875, 0.875, 0.3033], ["Si", 0.0, 0.0, 0.26], ["Si", 0.25, 0.25, 0.26], ["Si", 0.0, 0.5, 0.26], ["Si", 0.25, 0.75, 0.26], ["Si", 0.5, 0.0, 0.26], ["Si", 0.75, 0.25, 0.26], ["Si", 0.5, 0.5, 0.26], ["Si", 0.75, 0.75, 0.26], ["Si", 0.125, 0.375, 0.2167], ["Si", 0.375, 0.125, 0.2167], ["Si", 0.125, 0.875, 0.2167], ["Si", 0.375, 0.625, 0.2167], ["Si", 0.625, 0.375, 0.2167], ["Si", 0.875, 0.125, 0.2167], ["Si", 0.625, 0.875, 0.2167], ["Si", 0.875, 0.625, 0.2167], ["Si", 0.0, 0.25, 0.1733], ["Si", 0.25, 0.0, 0.1733], ["Si", 0.0, 0.75, 0.1733], ["Si", 0.25, 0.5, 0.1733], ["Si", 0.5, 0.25, 0.1733], ["Si", 0.75, 0.0, 0.1733], ["Si", 0.5, 0.75, 0.1733], ["Si", 0.75, 0.5, 0.1733], ["Si", 0.125, 0.125, 0.13], ["Si", 0.375, 0.375, 0.13], ["Si", 0.125, 0.625, 0.13], ["Si", 0.375, 0.875, 0.13], ["Si", 0.625, 0.125, 0.13], ["Si", 0.875, 0.375, 0.13], ["Si", 0.625, 0.625, 0.13], ["Si", 0.875, 0.875, 0.13], ["Si", 0.9983, 0.997, 0.086], ["Si", 0.2592, 0.2444, 0.0857], ["Si", 0.0023, 0.4958, 0.0863], ["Si", 0.2485, 0.7537, 0.0862], ["Si", 0.5039, 0.9999, 0.0878], ["Si", 0.7527, 0.2487, 0.0846], ["Si", 0.5006, 0.4966, 0.0856], ["Si", 0.7506, 0.7538, 0.0866], ["Si", 0.1338, 0.3691, 0.0442], ["Si", 0.3995, 0.1301, 0.0412], ["Si", 0.1196, 0.8729, 0.0408], ["Si", 0.373, 0.6267, 0.0446], ["Si", 0.6289, 0.3754, 0.0399], ["Si", 0.876, 0.1171, 0.0409], ["Si", 0.6284, 0.8827, 0.0428], ["Si", 0.8752, 0.6259, 0.0446], ["Si", 0.027, 0.2251, 0.0029], ["Si", 0.2096, 0.996, 0.9873], ["Si", 0.0177, 0.7232, 0.0003], ["Si", 0.2355, 0.5165, 0.0015], ["Si", 0.5358, 0.2308, 0.9934], ["Si", 0.734, 0.0146, 0.994], ["Si", 0.5161, 0.7379, 0.0046], ["Si", 0.7291, 0.5312, 0.0026], ["Sn", 0.7116, 0.8003, 0.6808], ["Sn", 0.8795, 0.0964, 0.839], ["Nb", 0.089, 0.361, 0.8438], ["O", 0.2936, 0.082, 0.6652], ["Sn", 0.5951, 0.6691, 0.5152], ["N", 0.5703, 0.104, 0.6576], ["O", 0.6222, 0.6211, 0.5751], ["O", 0.0396, 0.5167, 0.8114], ["O", 0.7011, 0.1241, 0.86], ["O", 0.7497, 0.5488, 0.832], ["N", 0.6402, 0.1249, 0.9715], ["O", 0.5017, 0.3038, 0.5502], ["O", 0.5781, 0.8325, 0.6399], ["Nb", 0.9098, 0.5511, 0.7079], ["Nb", 0.3998, 0.6511, 0.8305], ["Nb", 0.2243, 0.0386, 0.7213], ["Sn", 0.1778, 0.7976, 0.6297], ["O", 0.8206, 0.0792, 0.4797], ["O", 0.9743, 0.2827, 0.5451], ["O", 0.0043, 0.389, 0.7309], ["Sn", 0.1194, 0.135, 0.9087], ["N", 0.2252, 0.3665, 0.8019], ["Sn", 0.292, 0.7797, 0.7379], ["N", 0.0215, 0.9024, 0.6285], ["Sn", 0.1623, 0.4961, 0.7599], ["O", 0.3272, 0.5348, 0.8623], ["O", 0.6194, 0.7303, 0.7285], ["N", 0.3936, 0.0033, 0.4864], ["Sn", 0.3941, 0.4259, 0.5244], ["N", 0.168, 0.8505, 0.6955], ["O", 0.4924, 0.7302, 0.8815], ["O", 0.3567, 0.842, 0.6228], ["N", 0.6214, 0.6344, 0.9855], ["O", 0.1533, 0.3773, 0.6264], ["Nb", 0.3822, 0.3966, 0.9105], ["Sn", 0.9508, 0.2138, 0.7477], ["Sn", 0.9776, 0.8981, 0.6938], ["N", 0.7207, 0.7734, 0.4863], ["O", 0.5989, 0.1153, 0.4538], ["O", 0.6967, 0.2834, 0.6091], ["N", 0.9913, 0.2403, 0.8127], ["O", 0.082, 0.0021, 0.4706], ["Sn", 0.3839, 0.2676, 0.795], ["O", 0.9918, 0.2624, 0.8914], ["O", 0.2136, 0.9076, 0.7776], ["N", 0.1714, 0.6139, 0.634], ["O", 0.7954, 0.9682, 0.6846], ["O", 0.2031, 0.0421, 0.8609], ["Sn", 0.5768, 0.1503, 0.9074], ["N", 0.0196, 0.7726, 0.8634], ["N", 0.3651, 0.3178, 0.6323], ["O", 0.2381, 0.4934, 0.4961], ["O", 0.7636, 0.7088, 0.9006], ["Nb", 0.6325, 0.4051, 0.8452], ["Sn", 0.2175, 0.9474, 0.5076], ["O", 0.0996, 0.6298, 0.4414], ["N", 0.5068, 0.5337, 0.4852], ["O", 0.4726, 0.7815, 0.9559], ["O", 0.2378, 0.3137, 0.5502], ["O", 0.4817, 0.804, 0.5453], ["O", 0.2818, 0.1447, 0.7609], ["N", 0.1231, 0.1247, 0.9738], ["N", 0.4055, 0.9169, 0.7136], ["N", 0.992, 0.5076, 0.8901], ["Sn", 0.0341, 0.5083, 0.6092], ["O", 0.5387, 0.5454, 0.8078], ["N", 0.0536, 0.5328, 0.5466], ["O", 0.2437, 0.7679, 0.4802], ["O", 0.1725, 0.2595, 0.4725], ["O", 0.1864, 0.8126, 0.5579], ["Sn", 0.5186, 0.2402, 0.6104], ["Sn", 0.4977, 0.9928, 0.5401], ["O", 0.767, 0.5375, 0.7389], ["O", 0.9813, 0.4324, 0.467], ["O", 0.4983, 0.2807, 0.7462], ["Sn", 0.4781, 0.703, 0.6023], ["O", 0.9857, 0.7683, 0.9508], ["O", 0.7846, 0.9112, 0.8544], ["N", 0.5526, 0.4981, 0.9022], ["O", 0.5584, 0.0547, 0.7853], ["N", 0.7315, 0.3012, 0.495], ["N", 0.3033, 0.4695, 0.9549], ["Nb", 0.6073, 0.6504, 0.921], ["O", 0.4117, 0.0862, 0.5885], ["O", 0.0556, 0.6201, 0.731], ["N", 0.9726, 0.0144, 0.8925], ["N", 0.8813, 0.7308, 0.6896], ["O", 0.9396, 0.9265, 0.5421], ["N", 0.8592, 0.1118, 0.5996], ["O", 0.4301, 0.591, 0.6502], ["Nb", 0.236, 0.2195, 0.6009], ["O", 0.3576, 0.5825, 0.5644], ["O", 0.0949, 0.158, 0.6241], ["Nb", 0.1271, 0.9091, 0.8328], ["Sn", 0.6536, 0.1912, 0.7582], ["O", 0.3847, 0.3592, 0.45], ["Nb", 0.6746, 0.6579, 0.7808], ["O", 0.8868, 0.8719, 0.4454], ["Nb", 0.0809, 0.37, 0.5116], ["O", 0.2197, 0.297, 0.8868], ["Sn", 0.7805, 0.2278, 0.5507], ["N", 0.4683, 0.2686, 0.944], ["Nb", 0.8823, 0.8679, 0.906], ["Sn", 0.7548, 0.1342, 0.653], ["O", 0.2717, 0.4584, 0.7092], ["Sn", 0.3824, 0.8692, 0.9065], ["O", 0.7903, 0.9321, 0.9544], ["Nb", 0.4391, 0.9772, 0.6595], ["O", 0.8118, 0.1055, 0.777], ["O", 0.7919, 0.4948, 0.9566], ["N", 0.0477, 0.0705, 0.7176], ["N", 0.2981, 0.6395, 0.7786], ["O", 0.998, 0.9759, 0.8055], ["Sn", 0.1313, 0.6587, 0.909], ["O", 0.9517, 0.3138, 0.9701], ["O", 0.2366, 0.9306, 0.9406], ["O", 0.8242, 0.7288, 0.7924], ["N", 0.4826, 0.3016, 0.8502], ["O", 0.171, 0.0638, 0.5562], ["O", 0.3439, 0.0324, 0.0054], ["Sn", 0.6105, 0.952, 0.8339], ["Nb", 0.8894, 0.3928, 0.9204], ["Sn", 0.2024, 0.6438, 0.5321], ["N", 0.6781, 0.0081, 0.5463], ["O", 0.7005, 0.3276, 0.7983], ["O", 0.7503, 0.3468, 0.8879], ["Nb", 0.2979, 0.4793, 0.6524], ["O", 0.9005, 0.4885, 0.6509], ["N", 0.4973, 0.9961, 0.8837], ["O", 0.2896, 0.8001, 0.854], ["O", 0.5661, 0.7831, 0.8081], ["Sn", 0.9121, 0.6294, 0.8412], ["Nb", 0.797, 0.9354, 0.5102], ["O", 0.1198, 0.6127, 0.9891], ["O", 0.7838, 0.2286, 0.7083], ["Nb", 0.0102, 0.0293, 0.5888]]}, "definitions": "The barrier for holes is the channel's valence edge less the insulator's, and that for electrons is the insulator's conduction edge less the channel's. By our own rule, the glass's valence edge passes over one filled level for every 20 anions, which in oxides usually puts it 0.2 to 0.7 eV under the highest, and with nitrogen can put it further. Its conduction edge passes over up to as many empty levels that are spread over fewer than ten atoms.", "notes_on_the_results": {"why_null": "Most of this design's stacks have no gap, so charge can cross their interfaces and pin the line-up. The mean barriers are left null, as are those of each stack with no gap."}, "run_times": ["r²SCAN and HSE06 on the channel's crystal in our DFT code (8 atoms): 26 s on 16 vCPUs (Intel Xeon).", "melt, quench and vibrations of the glass with PET-MAD, 6 runs (108 atoms): 4,852 to 5,040 s each on 4 vCPUs (AMD EPYC).", "r²SCAN relaxation of the glass in our DFT code, 5 runs (108 atoms): 619 to 843 s each on 16 vCPUs (AMD EPYC, Intel Xeon).", "levels of the glass in our DFT code, once with HSE06 and twice with dielectric-dependent PBE0, 5 runs (108 atoms): 309 to 1,122 s each on 16 vCPUs (AMD EPYC, Intel Xeon).", "r²SCAN relaxation of the glass in our DFT code, with no result: 568 s on 16 vCPUs (AMD EPYC).", "melt and quench of the insulator on the channel with PET-MAD, 10 runs (224 atoms): 521 to 1,847 s each on 16 vCPUs (AMD EPYC, Intel Xeon).", "r²SCAN relaxation of the stack in our DFT code, 10 runs (224 atoms): 160 to 383 s each on 16 vCPUs (AMD EPYC, Intel Xeon)."]}